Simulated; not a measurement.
{"formula": "Y2Fe17C3", "space_group": "R-3m", "property": "magnetic ground state among collinear orders", "method": {"name": "r²SCAN", "program": "dft", "known_error": "On metals of V to Ni other than oxides and halides in our tests, it told rightly whether a magnet has a net moment or is an antiferromagnet in 82 of 96, made strong magnets' net moments 14% too large on average, and gave moments to 13 of 22 that have no magnetic order. Its competing phases and elements may have used one too. Put on one zero, their energies agreed within 0.13 meV per atom in nine of ten, but about one magnetic run in fifty ended in another state."}, "notes": ["The moments are spins alone, and a site's is that within a sphere whose radius is about 0.4 of its atom's shortest bond.", "A label such as Fe1 counts that element's sites, in the structure's order.", "The polarisation is averaged over about 0.1 eV.", "Moments that are too large can reverse the polarisation's sign, as they do in iron.", "r²SCAN puts the magnetic metals Cr, Fe and Co too low in energy beside many of their compounds, so one that has been made can seem unstable, most of all where that element is among its competing phases.", "In our tests r²SCAN made most magnetic metals' net moments too large, a few by over half. A weak moment can be several times too large, and even a large one may not be real."], "caution": "Some of these results are doubtful; see the notes after them.", "values": {"magnetic_order": "ferromagnetic", "kind_of_order_is_decided_in_this_method": true, "net_moment_μB_per_formula_unit": 41.98, "magnetisation_T": 1.78, "site_moments_μB": {"Y": -0.12, "Fe1": 3.0, "Fe2": 2.85, "Fe3": 2.35, "Fe4": 2.52, "C": -0.13}, "spin_polarisation_at_fermi_level_percent": 39, "list_of_orders": [{"order": "parallel spins", "energy_meV_per_magnetic_atom": 0}, {"order": "spins opposed in none of the Fe1–Fe1 pairs at 2.41 Å, none of the Fe2–Fe3 pairs at 2.46 Å, half of the Fe2–Fe4 pairs at 2.49 Å and none of the Fe1–Fe2 pairs at 2.67 Å", "energy_meV_per_magnetic_atom": 150}, {"order": "spins opposed in none of the Fe1–Fe1 pairs at 2.41 Å, none of the Fe2–Fe3 pairs at 2.46 Å, none of the Fe2–Fe4 pairs at 2.49 Å and all of the Fe1–Fe2 pairs at 2.67 Å", "energy_meV_per_magnetic_atom": 150}, {"order": "spins opposed in all of the Fe1–Fe1 pairs at 2.41 Å, half of the Fe2–Fe3 pairs at 2.46 Å, none of the Fe2–Fe4 pairs at 2.49 Å and none of the Fe1–Fe2 pairs at 2.67 Å", "energy_meV_per_magnetic_atom": 163}]}, "measured": ["Measured on Y2Fe17C3 (phase not stated): saturation magnetisation 1.26 T.", "Measured on Y2Fe17C3 (phase not stated): saturation magnetisation 1.24 T (298 K)."], "structure": {"cell": {"a": 8.713, "c": 12.534}, "sites": [["Y", "6c", 0, 0, 0.3419], ["Fe", "6c", 0, 0, 0.0961], ["Fe", "9d", 0.5, 0, 0.5], ["Fe", "18f", 0.2835, 0, 0], ["Fe", "18h", 0.1626, 0.8374, 0.1795], ["C", "9e", 0.5, 0, 0]], "relaxed_in": "r²SCAN", "starting_structure": "a calculated one from the Materials Project"}, "ground_state": {"method": "r²SCAN", "program": "dft", "energy_above_hull_meV_per_atom": 49}, "notes_on_the_results": {"notes": ["By their coarse meshes of k-points, the list's energies can be several meV off.", "This is the lowest state found from 21 collinear starts. The list's distances and energies, per Fe, are from rougher runs with fewer k-points, on the structure relaxed from parallel spins. With the two compared states relaxed and with the full k-points, the best other state lies 137 meV per Fe higher. The list leaves out further states, from +235 up."]}}